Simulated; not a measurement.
{"subject": "Diffusion of Re along the Σ5 (210)[001] symmetric tilt boundary of Cu (fcc)", "series": ["Solutes and the host's own atoms diffusing along the Σ5 (210)[001] symmetric tilt boundary of Cu (fcc), in which the moving element changes", "Diffusion of Re along grain boundaries of Cu (fcc), in which the boundary changes", "Diffusion of Re along the Σ5 (210)[001] symmetric tilt boundary of metals, in which the host changes"], "method": "Plane-wave PAW r²SCAN, at a cutoff of 450 eV, with no spin–orbit coupling, zero-point energy, tunnelling or entropy. The periodic cell has 180 sites and one defect, 8.8 Å from its images. Its size is fixed, as are the atoms at its second boundary, 12.3 Å away. The perfect crystal's cell has 108 sites, and meshes that are about as dense. A learned potential proposed the defect's forms and the hops between them, some of several atoms at once, within about 4.5 Å of the boundary. An optimiser of ours then relaxed on r²SCAN's forces the forms that might be lowest, and the forms and saddles of the lowest routes, aiming at 0.03 eV/Å, on 4 k-points and with a Gaussian smearing of 0.25 eV. It passed by those of the host's hops that the potential, corrected by the case's DFT results, put about 0.3 eV or more under their route's top. Hops in which atoms pass from site to site in a ring round the cell were left out. Each relaxed hop was traced from end to end, in steps that move no atom by more than about 1 Å, so a short one may have no points but its ends and its top. No frequencies were calculated. Each energy is a single point on 27 k-points, with a search for lower electronic states, extrapolated from a smearing of 0.15 eV. There the program solves a few k-points and interpolates to the rest, and the search's trials take a coarser mesh. The other methods are such single points on r²SCAN's deciding structures, on 27 k-points, scaled to their own volume of Cu: PBEsol (360 eV, lengths × 0.9964) and RPBE (360 eV, lengths × 1.0269). Lengths, charges and moments are r²SCAN's. A route is a chain of hops that carries Re on without end, at least partly along the named direction, and its migration barrier is its highest point over that defect's lowest form. A guest and its vacancy or extra atom travel together, within about half the cell's width, so routes on which they part are left out. Each activation energy counts from the lowest state in its own cell, so where the boundary binds the mover it can have a higher one than the crystal and still carry more. An activation energy adds the cost of forming that defect from the lowest state of Re in the same cell, with the host's atoms taken from or given to the perfect crystal.", "known_errors": "In random cases without a gap, a second search, twice as hard and on another potential, changed the easiest direction's value by 0.03 eV on average (2% of the mean value), and by over 0.1 eV in 4 of 32, and the other direction's by 0.02 eV on average (1% of the mean value), and by over 0.1 eV in 3 of 32. In tests, mostly of metals' grain boundaries, a new search in a cell of about twice the area changed the easiest direction's value by 0.15 eV on average (8% of the mean value), and by over 0.1 eV in 7 of 12, and the other direction's by 0.13 eV on average (6% of the mean value), and by over 0.1 eV in 3 of 11. One ordered boundary or interface at 0 K isn't a real one, which is more disordered and has many routes.", "lab_check": "This sort missed its lab check, of activation energies in metals. Differences between guests in one metal were off by 0.41 eV, or 148% of their measured size. Differences between metals' self-diffusion were off by 0.50 eV, or 54% of their measured size. Most guests' measurements are of the triple product, which includes segregation, and were compared with the route's top over the guest in the perfect crystal. The median of three of our higher-energy boundaries stood for a polycrystal. Each was taken in its easiest direction, though a real polycrystal needs the harder ones too.", "clean_boundary": {"method": "r²SCAN", "crystal": "fcc", "sigma": 5, "disorientation_deg": 36.87, "energy_J_m2": 0.999, "excess_volume_A": 0.35, "work_of_separation_J_m2": 2.86, "roomiest_hole_radius_A": 2.02, "roomiest_hole_radius_in_the_bulk_A": 1.79, "repeat_in_coincidence_cells": 1, "found_by": "A search of 1,082 trials on interatomic potentials, ranked by the learned PET-MAD, varied the grains' slide, the boundary's number of atoms and its repeat, at the crystal's composition. r²SCAN relaxed the lowest candidates, and this is the lowest of those that ended soundly, or the simplest that ties with it."}, "doubts": ["Some of these results are doubtful; see the notes after them."], "in_the_perfect_crystal": [{"defect": "Re on a site", "searched": {"PET-MAD": {"starts": 5, "forms": 1}, "r²SCAN": {"forms": 1}}, "forms": [{"form": "A", "Re": {"neighbours_A": {"Cu": [2.56, 2.56, 2.56, 2.56, 2.56, 2.56, 2.56, 2.56, 2.56, 2.56, 2.56, 2.56]}, "next_atom_beyond_those_A": 3.58, "Voronoi_volume_A3": 11.8, "from_the_nearest_Cu_site_A": 0.0, "Bader_charge_e": 0.0, "moment_muB": 0.0}, "over_the_lowest_form_eV": {"r²SCAN": 0.0}}], "lowest_form_over_the_lowest_state_of_Re_here_eV": {"r²SCAN": 0.0, "PBEsol": 0.0, "RPBE": 0.0}}, {"defect": "Re in place of Cu, with one Cu vacancy", "searched": {"PET-MAD": {"starts": 20, "forms": 6, "paths": 9}, "r²SCAN": {"forms": 6, "paths": 1}}, "forms": [{"form": "A", "Re": {"neighbours_A": {"Cu": [2.55, 2.55, 2.55, 2.55, 2.55, 2.55, 2.55, 2.55, 2.56, 2.56, 2.56, 2.56]}, "next_atom_beyond_those_A": 3.58, "Voronoi_volume_A3": 11.8, "from_the_nearest_Cu_site_A": 0.01, "Bader_charge_e": -0.01, "moment_muB": 0.0}, "emptiest_Cu_site_before_it_was_emptied": {"neighbours_A": {"Cu": [2.53, 2.53, 2.53, 2.53, 2.53, 2.53, 2.53, 2.53, 2.53, 2.53, 2.53, 2.53]}, "next_atom_beyond_those_A": 3.58, "Voronoi_volume_A3": 11.4}, "nearest_atom_to_that_site_now_A": 2.49, "Re_to_that_A": 3.57, "over_the_lowest_form_eV": {"r²SCAN": 0.0}}, {"form": "B", "Re": {"neighbours_A": {"Cu": [2.55, 2.55, 2.56, 2.56, 2.56, 2.56, 2.56, 2.56, 2.56, 2.56, 2.56, 2.56]}, "next_atom_beyond_those_A": 3.57, "Voronoi_volume_A3": 11.8, "from_the_nearest_Cu_site_A": 0.01, "Bader_charge_e": -0.0, "moment_muB": 0.0}, "emptiest_Cu_site_before_it_was_emptied": {"neighbours_A": {"Cu": [2.53, 2.53, 2.53, 2.53, 2.53, 2.53, 2.53, 2.53, 2.53, 2.53, 2.53, 2.53]}, "next_atom_beyond_those_A": 3.58, "Voronoi_volume_A3": 11.4}, "nearest_atom_to_that_site_now_A": 2.49, "Re_to_that_A": 5.65, "over_the_lowest_form_eV": {"r²SCAN": 0.07}}, {"form": "C", "Re": {"neighbours_A": {"Cu": [2.52, 2.52, 2.52, 2.52, 2.55, 2.55, 2.58, 2.58, 2.58, 2.58, 2.58]}, "next_atom_beyond_those_A": 3.5, "Voronoi_volume_A3": 12.7, "from_the_nearest_Cu_site_A": 0.07, "Bader_charge_e": 0.03, "moment_muB": 0.0}, "emptiest_Cu_site_before_it_was_emptied": {"neighbours_A": {"Cu": [2.53, 2.53, 2.53, 2.53, 2.53, 2.53, 2.53, 2.53, 2.53, 2.53, 2.53, 2.53]}, "next_atom_beyond_those_A": 3.58, "Voronoi_volume_A3": 11.4}, "nearest_atom_to_that_site_now_A": 2.46, "Re_to_that_A": 2.46, "over_the_lowest_form_eV": {"r²SCAN": 0.14}}], "lowest_form_over_the_lowest_state_of_Re_here_eV": {"r²SCAN": 1.13, "PBEsol": 1.23, "RPBE": 0.97}, "main_hops": [{"hop": 1, "between_forms": ["C", "C"], "atoms_that_move_A": [["Re", 2.4]], "Re_at_the_top": {"neighbours_A": {"Cu": [2.42, 2.42, 2.42, 2.42, 2.71, 2.72, 2.72, 2.72]}, "next_atom_beyond_those_A": 3.28, "Voronoi_volume_A3": 14.8, "Bader_charge_e": 0.11, "moment_muB": 1.22}, "top_over_its_two_ends_eV": {"r²SCAN": [1.23, 1.23]}, "top_over_the_lowest_form_eV": {"r²SCAN": 1.37}}], "lowest_route_in_any_direction": {"hops_in_a_repeat": 5, "repeat_A": 2.53, "highest_hop": 1, "migration_barrier_eV": {"r²SCAN": 1.37, "PBEsol": 1.4, "RPBE": 1.36}}}, {"defect": "Re as an interstitial, or on a site beside an interstitial Cu atom", "not_calculated": "The learned potential put this defect's forms, and any routes that it found, over 1 eV above another's."}], "at_the_boundary": [{"defect": "Re on a site", "searched": {"PET-MAD": {"starts": 22, "forms": 6}, "r²SCAN": {"forms": 5}}, "forms": [{"form": "A", "Re": {"height_A": 0.0, "neighbours_A": {"Cu": [2.61, 2.61, 2.62, 2.62, 2.64, 2.65, 2.65, 2.65, 2.66, 2.67, 2.68, 2.69]}, "next_atom_beyond_those_A": 3.51, "Voronoi_volume_A3": 13.5, "from_the_nearest_Cu_site_A": 0.0, "Bader_charge_e": 0.06, "moment_muB": -0.0}, "over_the_lowest_form_eV": {"r²SCAN": 0.0}}, {"form": "B", "Re": {"height_A": 2.5, "neighbours_A": {"Cu": [2.5, 2.5, 2.55, 2.55, 2.56, 2.58, 2.58, 2.58, 2.59, 2.6, 2.6, 2.61]}, "next_atom_beyond_those_A": 3.39, "Voronoi_volume_A3": 12.0, "from_the_nearest_Cu_site_A": 0.06, "Bader_charge_e": 0.01, "moment_muB": 0.0}, "over_the_lowest_form_eV": {"r²SCAN": 0.07}}], "lowest_form_over_the_lowest_state_of_Re_here_eV": {"r²SCAN": 0.0, "PBEsol": 0.0, "RPBE": 0.0}}, {"defect": "Re in place of Cu, with one Cu vacancy", "searched": {"PET-MAD": {"starts": 219, "forms": 176, "paths": 197}, "r²SCAN": {"forms": 20, "paths": 12, "further_tops_looked_at": 5}}, "forms": [{"form": "A", "Re": {"height_A": 1.29, "neighbours_A": {"Cu": [2.52, 2.56, 2.59, 2.59, 2.6, 2.63, 2.65, 2.67, 2.86, 2.87, 2.94, 2.96, 3.08, 3.09]}, "next_atom_beyond_those_A": 3.31, "Voronoi_volume_A3": 13.8, "from_the_nearest_Cu_site_A": 0.52, "Bader_charge_e": 0.07, "moment_muB": 0.27}, "emptiest_Cu_site_before_it_was_emptied": {"height_A": 1.13, "neighbours_A": {"Cu": [2.27, 2.4, 2.44, 2.44, 2.45, 2.45, 2.47, 2.62, 2.62, 2.7]}, "next_atom_beyond_those_A": 3.44, "Voronoi_volume_A3": 11.8}, "nearest_atom_to_that_site_now_A": 1.69, "Re_to_that_A": 2.05, "over_the_lowest_form_eV": {"r²SCAN": 0.0}}, {"form": "B", "Re": {"height_A": 1.28, "neighbours_A": {"Cu": [2.52, 2.57, 2.58, 2.6, 2.61, 2.64, 2.65, 2.69, 2.86, 2.86, 2.94, 2.94, 3.03, 3.11, 3.29]}, "next_atom_beyond_those_A": 3.73, "Voronoi_volume_A3": 13.8, "from_the_nearest_Cu_site_A": 0.52, "Bader_charge_e": 0.07, "moment_muB": 0.7}, "emptiest_Cu_site_before_it_was_emptied": {"height_A": 1.13, "neighbours_A": {"Cu": [2.27, 2.4, 2.44, 2.44, 2.45, 2.45, 2.47, 2.62, 2.62, 2.7]}, "next_atom_beyond_those_A": 3.44, "Voronoi_volume_A3": 11.8}, "nearest_atom_to_that_site_now_A": 1.69, "Re_to_that_A": 2.07, "over_the_lowest_form_eV": {"r²SCAN": 0.01}}, {"form": "C", "Re": {"height_A": 1.28, "neighbours_A": {"Cu": [2.56, 2.58, 2.61, 2.64, 2.66, 2.67, 2.67, 2.68, 2.84, 2.84, 2.86, 2.9, 2.93, 2.95, 3.21, 3.24]}, "next_atom_beyond_those_A": 3.75, "Voronoi_volume_A3": 13.7, "from_the_nearest_Cu_site_A": 0.53, "Bader_charge_e": 0.09, "moment_muB": 0.0}, "emptiest_Cu_site_before_it_was_emptied": {"height_A": 1.13, "neighbours_A": {"Cu": [2.27, 2.4, 2.44, 2.44, 2.45, 2.45, 2.47, 2.62, 2.62, 2.7]}, "next_atom_beyond_those_A": 3.44, "Voronoi_volume_A3": 11.8}, "nearest_atom_to_that_site_now_A": 1.61, "Re_to_that_A": 4.63, "host_atoms_well_off_their_sites": 1, "over_the_lowest_form_eV": {"r²SCAN": 0.08}}, {"form": "D", "Re": {"height_A": 1.05, "neighbours_A": {"Cu": [2.33, 2.49, 2.5, 2.51, 2.51, 2.53, 2.56, 2.58, 2.63, 2.65]}, "next_atom_beyond_those_A": 3.4, "Voronoi_volume_A3": 12.5, "from_the_nearest_Cu_site_A": 0.11, "Bader_charge_e": 0.02, "moment_muB": -0.0}, "emptiest_Cu_site_before_it_was_emptied": {"height_A": 1.13, "neighbours_A": {"Cu": [2.27, 2.4, 2.44, 2.44, 2.45, 2.45, 2.47, 2.62, 2.62, 2.7]}, "next_atom_beyond_those_A": 3.44, "Voronoi_volume_A3": 11.8}, "nearest_atom_to_that_site_now_A": 1.63, "Re_to_that_A": 4.3, "over_the_lowest_form_eV": {"r²SCAN": 0.49}}, {"form": "E", "Re": {"height_A": 1.26, "neighbours_A": {"Cu": [2.4, 2.42, 2.56, 2.6, 2.61, 2.63, 2.65, 2.66, 2.71, 2.77, 2.79, 2.95]}, "next_atom_beyond_those_A": 3.36, "Voronoi_volume_A3": 13.1, "from_the_nearest_Cu_site_A": 0.61, "Bader_charge_e": 0.03, "moment_muB": 0.0}, "emptiest_Cu_site_before_it_was_emptied": {"height_A": 1.13, "neighbours_A": {"Cu": [2.27, 2.4, 2.44, 2.44, 2.45, 2.45, 2.47, 2.62, 2.62, 2.7]}, "next_atom_beyond_those_A": 3.44, "Voronoi_volume_A3": 11.8}, "nearest_atom_to_that_site_now_A": 1.28, "Re_to_that_A": 3.83, "host_atoms_well_off_their_sites": 4, "over_the_lowest_form_eV": {"r²SCAN": 0.5}}, {"form": "F", "Re": {"height_A": 1.29, "neighbours_A": {"Cu": [2.43, 2.45, 2.47, 2.48, 2.54, 2.56, 2.58, 2.65, 2.66, 2.72, 2.78, 2.87]}, "next_atom_beyond_those_A": 3.48, "Voronoi_volume_A3": 12.2, "from_the_nearest_Cu_site_A": 1.17, "Bader_charge_e": 0.0, "moment_muB": 0.0}, "emptiest_Cu_site_before_it_was_emptied": {"height_A": 1.13, "neighbours_A": {"Cu": [2.27, 2.4, 2.44, 2.44, 2.45, 2.45, 2.47, 2.62, 2.62, 2.7]}, "next_atom_beyond_those_A": 3.44, "Voronoi_volume_A3": 11.8}, "nearest_atom_to_that_site_now_A": 1.31, "Re_to_that_A": 1.31, "host_atoms_well_off_their_sites": 2, "over_the_lowest_form_eV": {"r²SCAN": 0.51}}, {"form": "G", "Re": {"height_A": 1.06, "neighbours_A": {"Cu": [2.34, 2.49, 2.49, 2.5, 2.5, 2.51, 2.58, 2.58, 2.6, 2.64]}, "next_atom_beyond_those_A": 3.44, "Voronoi_volume_A3": 12.5, "from_the_nearest_Cu_site_A": 0.09, "Bader_charge_e": 0.01, "moment_muB": 0.0}, "emptiest_Cu_site_before_it_was_emptied": {"height_A": 1.13, "neighbours_A": {"Cu": [2.27, 2.4, 2.44, 2.44, 2.45, 2.45, 2.47, 2.62, 2.62, 2.7]}, "next_atom_beyond_those_A": 3.44, "Voronoi_volume_A3": 11.8}, "nearest_atom_to_that_site_now_A": 1.69, "Re_to_that_A": 4.43, "over_the_lowest_form_eV": {"r²SCAN": 0.53}}], "lowest_form_over_the_lowest_state_of_Re_here_eV": {"r²SCAN": 0.4, "PBEsol": 0.38, "RPBE": 0.34}, "main_hops": [{"hop": 1, "between_forms": ["one that isn't listed", "one that isn't listed"], "atoms_that_move_A": [["Cu", 1.41], ["Cu", 1.3], ["Cu", 1.17], ["Cu", 1.12], ["Cu", 0.91], ["Cu", 0.89]], "Cu_at_the_top": {"height_A": 1.21, "neighbours_A": {"Cu": [2.39, 2.4, 2.42, 2.43, 2.46, 2.47, 2.53, 2.59, 2.68]}, "next_atom_beyond_those_A": 3.03, "Voronoi_volume_A3": 12.7, "Bader_charge_e": 0.0, "moment_muB": -0.0}, "top_over_the_lowest_form_eV": {"r²SCAN": 0.56}}, {"hop": 2, "between_forms": ["E", "B"], "atoms_that_move_A": [["Re", 1.47], ["Cu", 1.18], ["Cu", 1.0], ["Cu", 0.97]], "Re_at_the_top": {"height_A": 1.2, "neighbours_A": {"Cu": [2.41, 2.43, 2.47, 2.51, 2.53, 2.56, 2.64, 2.69, 2.73, 2.92]}, "next_atom_beyond_those_A": 3.1, "Voronoi_volume_A3": 13.2, "Bader_charge_e": 0.05, "moment_muB": 0.0}, "top_over_its_two_ends_eV": {"r²SCAN": [0.08, 0.56]}, "top_over_the_lowest_form_eV": {"r²SCAN": 0.57}}, {"hop": 3, "between_forms": ["one that isn't listed", "one that isn't listed"], "atoms_that_move_A": [["Cu", 1.69], ["Cu", 1.23], ["Cu", 1.09], ["Cu", 1.06], ["Cu", 1.05], ["Cu", 0.91], ["Cu", 0.88], ["Cu", 0.87]], "Cu_at_the_top": {"height_A": 0.63, "neighbours_A": {"Cu": [2.49, 2.49, 2.56, 2.58, 2.61, 2.62, 2.62, 2.63, 2.7, 2.71, 2.73, 2.98]}, "next_atom_beyond_those_A": 3.59, "Voronoi_volume_A3": 13.0, "Bader_charge_e": 0.02, "moment_muB": 0.0}, "top_over_the_lowest_form_eV": {"r²SCAN": 0.67}}, {"hop": 4, "between_forms": ["E", "D"], "atoms_that_move_A": [["Cu", 1.08], ["Cu", 0.82]], "Cu_at_the_top": {"height_A": 1.35, "neighbours_A": {"Cu": [2.36, 2.38, 2.4, 2.46, 2.49, 2.64, 2.74, 2.86, 2.92], "Re": [2.55]}, "next_atom_beyond_those_A": 3.18, "Voronoi_volume_A3": 12.9, "Bader_charge_e": -0.02, "moment_muB": 0.0}, "top_over_its_two_ends_eV": {"r²SCAN": [0.18, 0.19]}, "top_over_the_lowest_form_eV": {"r²SCAN": 0.67}}, {"hop": 5, "between_forms": ["F", "G"], "atoms_that_move_A": [["Cu", 1.6], ["Re", 1.37], ["Cu", 1.07], ["Cu", 0.95]], "Re_at_the_top": {"height_A": 1.2, "neighbours_A": {"Cu": [2.39, 2.41, 2.43, 2.48, 2.5, 2.51, 2.54, 2.67, 2.7, 2.96, 3.01]}, "next_atom_beyond_those_A": 3.56, "Voronoi_volume_A3": 12.4, "Bader_charge_e": -0.02, "moment_muB": -0.0}, "top_over_its_two_ends_eV": {"r²SCAN": [0.38, 0.37]}, "top_over_the_lowest_form_eV": {"r²SCAN": 0.89}}], "lowest_route_along_[001]": {"hops_in_a_repeat": 9, "repeat_A": {"[001]": 3.58, "[1-20]": 0.0}, "highest_hop": 4, "migration_barrier_eV": {"r²SCAN": 0.67, "PBEsol": 0.68, "RPBE": 0.5}}, "lowest_route_along_[1-20]": {"hops_in_a_repeat": 14, "repeat_A": {"[001]": 1.79, "[1-20]": 4.0}, "highest_hop": 5, "migration_barrier_eV": {"r²SCAN": 0.89, "PBEsol": 0.93, "RPBE": 0.66}}}, {"defect": "Re as an interstitial, or on a site beside an interstitial Cu atom", "searched": {"PET-MAD": {"starts": 140, "forms": 27, "paths": 391}, "r²SCAN": {"forms": 13, "paths": 9, "further_tops_looked_at": 17}}, "forms": [{"form": "A", "Re": {"height_A": 0.0, "neighbours_A": {"Cu": [2.61, 2.61, 2.61, 2.64, 2.65, 2.68, 2.69, 2.7, 2.71, 2.71, 2.71, 2.77, 2.78]}, "next_atom_beyond_those_A": 3.54, "Voronoi_volume_A3": 13.7, "from_the_nearest_Cu_site_A": 0.09, "Bader_charge_e": 0.1, "moment_muB": 0.49}, "Cu_atom_farthest_off_a_site": {"height_A": 0.0, "neighbours_A": {"Cu": [2.27, 2.28, 2.33, 2.33, 2.34, 2.35, 2.35, 2.57, 2.84, 2.85], "Re": [2.61]}, "next_atom_beyond_those_A": 3.61, "Voronoi_volume_A3": 10.4, "from_the_nearest_Cu_site_A": 2.01}, "Re_to_that_A": 2.61, "host_atoms_well_off_their_sites": 1, "over_the_lowest_form_eV": {"r²SCAN": 0.0}}, {"form": "B", "Re": {"height_A": 0.0, "neighbours_A": {"Cu": [2.6, 2.62, 2.62, 2.64, 2.64, 2.67, 2.68, 2.71, 2.71, 2.72, 2.72, 2.77, 2.78]}, "next_atom_beyond_those_A": 3.55, "Voronoi_volume_A3": 13.7, "from_the_nearest_Cu_site_A": 0.08, "Bader_charge_e": 0.09, "moment_muB": 0.39}, "Cu_atom_farthest_off_a_site": {"height_A": 0.0, "neighbours_A": {"Cu": [2.27, 2.27, 2.33, 2.33, 2.35, 2.35, 2.36, 2.57, 2.85, 2.85], "Re": [2.6]}, "next_atom_beyond_those_A": 3.61, "Voronoi_volume_A3": 10.4, "from_the_nearest_Cu_site_A": 2.0}, "Re_to_that_A": 2.6, "host_atoms_well_off_their_sites": 1, "over_the_lowest_form_eV": {"r²SCAN": 0.01}}, {"form": "C", "Re": {"height_A": 1.6, "neighbours_A": {"Cu": [2.48, 2.52, 2.52, 2.57, 2.58, 2.6, 2.61, 2.62, 2.64, 2.65, 2.66]}, "next_atom_beyond_those_A": 3.22, "Voronoi_volume_A3": 13.0, "from_the_nearest_Cu_site_A": 0.15, "Bader_charge_e": 0.06, "moment_muB": 0.0}, "Cu_atom_farthest_off_a_site": {"height_A": 0.02, "neighbours_A": {"Cu": [2.26, 2.27, 2.34, 2.34, 2.35, 2.35, 2.36, 2.53, 2.56, 2.84, 2.91]}, "next_atom_beyond_those_A": 3.55, "Voronoi_volume_A3": 10.3, "from_the_nearest_Cu_site_A": 1.96}, "Re_to_that_A": 3.92, "host_atoms_well_off_their_sites": 1, "over_the_lowest_form_eV": {"r²SCAN": 0.27}}, {"form": "D", "Re": {"height_A": 0.0, "neighbours_A": {"Cu": [2.34, 2.34, 2.47, 2.49, 2.51, 2.51, 2.52, 2.52, 2.72, 2.75, 2.76]}, "next_atom_beyond_those_A": 3.3, "Voronoi_volume_A3": 11.7, "from_the_nearest_Cu_site_A": 1.72, "Bader_charge_e": -0.01, "moment_muB": 0.0}, "over_the_lowest_form_eV": {"r²SCAN": 1.03}}, {"form": "E", "Re": {"height_A": 0.41, "neighbours_A": {"Cu": [2.36, 2.42, 2.48, 2.51, 2.52, 2.55, 2.56, 2.57, 2.7, 2.72, 2.87]}, "next_atom_beyond_those_A": 3.12, "Voronoi_volume_A3": 12.2, "from_the_nearest_Cu_site_A": 1.52, "Bader_charge_e": 0.02, "moment_muB": 0.0}, "Cu_atom_farthest_off_a_site": {"height_A": 0.35, "neighbours_A": {"Cu": [2.27, 2.32, 2.38, 2.45, 2.48, 2.5, 2.57, 2.75, 2.76], "Re": [2.57]}, "next_atom_beyond_those_A": 3.08, "Voronoi_volume_A3": 11.8, "from_the_nearest_Cu_site_A": 1.52}, "Re_to_that_A": 2.57, "host_atoms_well_off_their_sites": 1, "over_the_lowest_form_eV": {"r²SCAN": 1.14}}, {"form": "F", "Re": {"height_A": 0.4, "neighbours_A": {"Cu": [2.36, 2.41, 2.46, 2.5, 2.53, 2.53, 2.57, 2.58, 2.67, 2.75, 2.96]}, "next_atom_beyond_those_A": 3.17, "Voronoi_volume_A3": 12.3, "from_the_nearest_Cu_site_A": 1.53, "Bader_charge_e": 0.02, "moment_muB": 0.0}, "host_atoms_well_off_their_sites": 1, "over_the_lowest_form_eV": {"r²SCAN": 1.19}}], "lowest_form_over_the_lowest_state_of_Re_here_eV": {"r²SCAN": 0.18, "PBEsol": 0.18, "RPBE": 0.18}, "main_hops": [{"hop": 1, "between_forms": ["one that isn't listed", "F"], "atoms_that_move_A": [["Re", 1.41], ["Cu", 0.87]], "Re_at_the_top": {"height_A": 0.56, "neighbours_A": {"Cu": [2.37, 2.39, 2.47, 2.48, 2.53, 2.58, 2.62, 2.64, 2.71, 2.94, 2.95]}, "next_atom_beyond_those_A": 3.31, "Voronoi_volume_A3": 12.7, "Bader_charge_e": 0.03, "moment_muB": 0.0}, "top_over_the_lowest_form_eV": {"r²SCAN": 1.24}}, {"hop": 2, "between_forms": ["one that isn't listed", "one that isn't listed"], "atoms_that_move_A": [["Re", 2.54], ["Cu", 2.32], ["Cu", 2.17]], "Re_at_the_top": {"height_A": 1.5, "neighbours_A": {"Cu": [2.39, 2.41, 2.43, 2.6, 2.6, 2.61, 2.62, 2.73, 2.84, 2.95]}, "next_atom_beyond_those_A": 3.01, "Voronoi_volume_A3": 13.6, "Bader_charge_e": 0.08, "moment_muB": -0.0}, "top_over_the_lowest_form_eV": {"r²SCAN": 1.27}}, {"hop": 3, "between_forms": ["E", "one that isn't listed"], "atoms_that_move_A": [["Cu", 1.4]], "Cu_at_the_top": {"height_A": 0.79, "neighbours_A": {"Cu": [2.28, 2.31, 2.35, 2.43, 2.56, 2.58, 2.7, 2.74], "Re": [2.46]}, "next_atom_beyond_those_A": 2.94, "Voronoi_volume_A3": 12.3, "Bader_charge_e": -0.06, "moment_muB": 0.0}, "top_over_the_lowest_form_eV": {"r²SCAN": 1.28}}, {"hop": 4, "between_forms": ["D", "F"], "atoms_that_move_A": [["Cu", 1.42], ["Re", 1.08]], "Re_at_the_top": {"height_A": 0.21, "neighbours_A": {"Cu": [2.35, 2.42, 2.43, 2.43, 2.47, 2.47, 2.52, 2.56, 2.6, 2.74]}, "next_atom_beyond_those_A": 3.16, "Voronoi_volume_A3": 11.7, "Bader_charge_e": -0.01, "moment_muB": 0.0}, "top_over_its_two_ends_eV": {"r²SCAN": [0.27, 0.11]}, "top_over_the_lowest_form_eV": {"r²SCAN": 1.3}}, {"hop": 5, "between_forms": ["E", "C"], "atoms_that_move_A": [["Cu", 2.18], ["Cu", 2.08], ["Re", 1.71], ["Cu", 1.48]], "Re_at_the_top": {"height_A": 0.5, "neighbours_A": {"Cu": [2.41, 2.47, 2.53, 2.53, 2.53, 2.56, 2.59, 2.62, 2.7, 2.72, 2.74, 2.78]}, "next_atom_beyond_those_A": 3.53, "Voronoi_volume_A3": 12.3, "Bader_charge_e": 0.03, "moment_muB": 0.0}, "top_over_its_two_ends_eV": {"r²SCAN": [0.32, 1.19]}, "top_over_the_lowest_form_eV": {"r²SCAN": 1.46}}], "lowest_route_along_[001]": {"hops_in_a_repeat": 7, "repeat_A": {"[001]": 3.58, "[1-20]": 0.0}, "highest_hop": 4, "migration_barrier_eV": {"r²SCAN": 1.3, "PBEsol": 1.32, "RPBE": 0.94}}, "lowest_route_along_[1-20]": {"hops_in_a_repeat": 4, "repeat_A": {"[001]": 1.79, "[1-20]": 4.0}, "highest_hop": 5, "migration_barrier_eV": {"r²SCAN": 1.46, "PBEsol": 1.44, "RPBE": 1.12}}}], "result": {"in the perfect crystal": {"carried_in_r²SCAN_by": "Re in place of Cu, with one Cu vacancy", "activation_energy_eV": {"r²SCAN": 2.51, "PBEsol": 2.63, "RPBE": 2.33}}, "along [001]": {"carried_in_r²SCAN_by": "Re in place of Cu, with one Cu vacancy", "activation_energy_eV": {"r²SCAN": 1.07, "PBEsol": 1.07, "RPBE": 0.84}}, "along [1-20]": {"carried_in_r²SCAN_by": "Re in place of Cu, with one Cu vacancy", "activation_energy_eV": {"r²SCAN": 1.29, "PBEsol": 1.31, "RPBE": 1.0}}, "segregation_energy_eV_negative_if_bound": {"r²SCAN": -0.15, "PBEsol": -0.17, "RPBE": 0.0}, "easiest_top_over_the_lowest_state_in_the_perfect_crystal_eV": {"r²SCAN": 0.92, "PBEsol": 0.9, "RPBE": 0.84}, "easiest_direction_less_the_perfect_crystal_eV": {"r²SCAN": -1.44, "PBEsol": -1.57, "RPBE": -1.49}, "agreement": "The methods agree on the sign. In r²SCAN, PBEsol and RPBE the activation energy is lower along the boundary. They span 0.13 eV, or 8% of the largest.", "with_the_segregation_energy_counted": {"about": "That difference plus the segregation energy is the change in the activation energy of the flux of Re, while it's dilute and in equilibrium with the perfect crystal. A strongly bound one soon fills its sites, and then gains less.", "easiest_direction_less_the_perfect_crystal_eV": {"r²SCAN": -1.59, "PBEsol": -1.73, "RPBE": -1.49}, "agreement": "The methods agree on the sign. In r²SCAN, PBEsol and RPBE that flux has a lower activation energy along the boundary. They span 0.24 eV, or 14% of the largest."}, "log10_rates": {"about": "The common logarithm of (kT/h) exp(−E/kT), per second, with that activation energy as E. The prefactor is assumed, and entropies and correlation are left out, so it may be off by a few powers of ten.", "at_100_C": {"easiest direction": {"r²SCAN": -1.6, "PBEsol": -1.6, "RPBE": 1.5, "spread": 3.1}, "perfect crystal": {"r²SCAN": -21.0, "PBEsol": -22.6, "RPBE": -18.6, "spread": 4.0}}, "at_400_C": {"easiest direction": {"r²SCAN": 5.1, "PBEsol": 5.1, "RPBE": 6.9, "spread": 1.8}, "perfect crystal": {"r²SCAN": -5.6, "PBEsol": -6.5, "RPBE": -4.3, "spread": 2.2}}}}, "structures": {"of": "Re in place of Cu, with one Cu vacancy, at the boundary, relaxed in r²SCAN", "cell_A": [[10.727, 0.0, 0.0], [3.5757, 7.9954, 0.0], [0.0, 0.0, 24.6857]], "boundary_at_z_A": 12.34, "symbols": "Cu Cu Cu Cu Cu Cu Cu Cu Cu Cu Cu Cu Cu Cu Cu Cu Cu Cu Cu Cu Cu Cu Cu Cu Cu Cu Cu Cu Cu Cu Cu Cu Cu Cu Cu Cu Cu Cu Cu Cu Cu Cu Cu Cu Cu Cu Cu Cu Cu Cu Cu Cu Cu Cu Cu Cu Cu Cu Cu Cu Cu Cu Cu Cu Cu Cu Cu Cu Cu Cu Cu Cu Cu Cu Cu Cu Cu Cu Cu Cu Cu Cu Cu Cu Cu Cu Cu Cu Cu Cu Cu Cu Cu Cu Cu Cu Cu Cu Cu Cu Cu Cu Cu Cu Cu Cu Cu Cu Cu Cu Cu Cu Cu Cu Cu Cu Cu Cu Cu Cu Cu Cu Cu Cu Cu Cu Cu Cu Cu Cu Cu Cu Cu Cu Cu Cu Cu Cu Cu Cu Cu Cu Cu Cu Cu Cu Cu Cu Cu Cu Cu Cu Cu Cu Cu Cu Cu Cu Cu Cu Cu Cu Cu Cu Cu Cu Cu Cu Cu Cu Cu Cu Cu Cu Cu Cu Cu Cu Re", "lowest_form_A": [[-0.89, 3.9, 0.0], [0.89, 2.36, 1.13], [2.68, 0.77, 1.67], [2.68, 0.77, 23.01], [0.89, 2.36, 23.55], [2.68, 3.9, 0.0], [4.47, 2.36, 1.13], [6.26, 0.77, 1.67], [6.26, 0.77, 23.01], [4.47, 2.36, 23.55], [0.89, 7.9, 0.0], [2.68, 6.36, 1.13], [4.47, 4.77, 1.67], [4.47, 4.77, 23.01], [2.68, 6.36, 23.55], [6.26, 3.9, 0.0], [8.04, 2.36, 1.13], [9.83, 0.77, 1.67], [9.83, 0.77, 23.01], [8.04, 2.36, 23.55], [4.47, 7.9, 0.0], [6.26, 6.36, 1.13], [8.04, 4.77, 1.67], [8.04, 4.77, 23.01], [6.26, 6.36, 23.55], [8.04, 7.9, 0.0], [9.83, 6.36, 1.13], [11.62, 4.77, 1.67], [11.62, 4.77, 23.01], [9.83, 6.36, 23.55], [-0.9, 3.19, 2.57], [0.89, 1.55, 3.41], [0.89, 3.95, 4.17], [-0.9, 2.35, 4.99], [0.88, 0.74, 5.8], [0.87, 3.13, 6.59], [2.68, 1.52, 7.38], [0.88, -0.08, 8.19], [0.86, 2.32, 8.95], [2.71, 0.68, 9.75], [0.96, 1.52, 11.16], [2.68, 0.08, 12.33], [0.87, 1.74, 13.42], [-0.95, 3.32, 13.89], [2.66, 0.87, 14.86], [0.86, 2.5, 15.7], [0.85, 0.09, 16.46], [2.67, 1.66, 17.27], [0.88, 3.25, 18.09], [0.88, 0.85, 18.87], [-0.9, 2.43, 19.68], [0.89, 4.02, 20.51], [0.89, 1.6, 21.27], [-0.9, 3.22, 22.11], [2.68, 3.19, 2.57], [4.47, 1.55, 3.41], [4.47, 3.96, 4.18], [2.68, 2.35, 4.99], [4.48, 0.74, 5.79], [4.49, 3.14, 6.58], [6.28, 1.52, 7.4], [4.5, -0.07, 8.2], [4.5, 2.34, 8.94], [6.3, 0.7, 9.83], [2.7, 3.13, 10.66], [4.47, 1.56, 11.18], [6.21, 0.09, 12.3], [4.46, 1.71, 13.44], [2.68, 3.3, 14.02], [6.32, 0.88, 14.77], [4.48, 2.48, 15.7], [4.48, 0.08, 16.45], [6.28, 1.66, 17.24], [4.47, 3.25, 18.09], [4.47, 0.85, 18.87], [2.68, 2.43, 19.69], [4.47, 4.02, 20.51], [4.47, 1.6, 21.27], [2.68, 3.22, 22.11], [0.89, 7.19, 2.57], [2.68, 5.54, 3.41], [2.68, 7.95, 4.17], [0.89, 6.34, 4.98], [2.68, 4.73, 5.8], [2.67, 7.12, 6.57], [4.48, 5.51, 7.39], [2.67, 3.9, 8.2], [2.66, 6.32, 8.93], [4.48, 4.66, 9.78], [0.89, 7.19, 10.76], [2.68, 5.54, 11.18], [4.44, 4.08, 12.33], [2.68, 5.71, 13.44], [0.92, 7.36, 13.91], [4.46, 4.85, 14.89], [2.66, 6.5, 15.71], [2.67, 4.06, 16.48], [4.46, 5.66, 17.29], [2.67, 7.25, 18.1], [2.68, 4.83, 18.88], [0.89, 6.43, 19.7], [2.68, 8.02, 20.52], [2.68, 5.59, 21.27], [0.89, 7.22, 22.12], [6.26, 3.2, 2.57], [8.04, 1.55, 3.4], [8.05, 3.96, 4.18], [6.27, 2.35, 4.99], [8.04, 0.73, 5.79], [8.04, 3.12, 6.61], [9.8, 1.51, 7.4], [8.04, -0.09, 8.21], [8.05, 2.28, 9.09], [9.79, 0.68, 9.82], [6.52, 2.94, 11.04], [9.87, 0.13, 12.28], [8.05, 1.79, 12.89], [6.27, 3.3, 13.93], [9.76, 0.91, 14.79], [8.03, 2.49, 15.58], [8.05, 0.08, 16.45], [9.8, 1.67, 17.25], [8.04, 3.25, 18.06], [8.04, 0.84, 18.88], [6.26, 2.44, 19.68], [8.04, 4.02, 20.5], [8.04, 1.6, 21.27], [6.26, 3.22, 22.11], [4.47, 7.19, 2.57], [6.26, 5.54, 3.41], [6.26, 7.96, 4.17], [4.47, 6.35, 4.99], [6.27, 4.74, 5.81], [6.26, 7.14, 6.57], [8.06, 5.52, 7.4], [6.3, 3.9, 8.25], [6.27, 6.33, 8.94], [8.04, 4.66, 9.83], [4.48, 7.11, 10.64], [6.22, 5.51, 11.19], [8.01, 4.38, 12.44], [6.18, 5.76, 13.47], [4.42, 7.33, 14.03], [8.03, 4.91, 14.9], [6.23, 6.51, 15.74], [6.26, 4.07, 16.45], [8.04, 5.67, 17.29], [6.25, 7.27, 18.1], [6.26, 4.84, 18.87], [4.46, 6.44, 19.7], [6.25, 8.03, 20.51], [6.26, 5.59, 21.27], [4.47, 7.22, 22.12], [8.04, 7.19, 2.57], [9.83, 5.54, 3.41], [9.84, 7.95, 4.17], [8.05, 6.35, 4.99], [9.82, 4.72, 5.81], [9.84, 7.12, 6.57], [11.6, 5.5, 7.4], [9.79, 3.88, 8.28], [9.84, 6.34, 8.96], [11.58, 4.63, 9.82], [8.05, 7.11, 10.69], [9.86, 5.52, 11.2], [11.65, 4.08, 12.32], [9.87, 5.77, 13.47], [8.03, 7.29, 14.01], [11.62, 4.86, 14.87], [9.85, 6.51, 15.72], [9.81, 4.07, 16.44], [11.61, 5.65, 17.28], [9.84, 7.26, 18.1], [9.82, 4.84, 18.87], [8.04, 6.44, 19.7], [9.83, 8.02, 20.52], [9.83, 5.59, 21.27], [8.04, 7.22, 22.12], [-1.11, 2.95, 11.06]], "top_of_the_easiest_route_A": [[-0.89, 3.9, 0.0], [0.89, 2.36, 1.13], [2.68, 0.77, 1.67], [2.68, 0.77, 23.01], [0.89, 2.36, 23.55], [2.68, 3.9, 0.0], [4.47, 2.36, 1.13], [6.26, 0.77, 1.67], [6.26, 0.77, 23.01], [4.47, 2.36, 23.55], [0.89, 7.9, 0.0], [2.68, 6.36, 1.13], [4.47, 4.77, 1.67], [4.47, 4.77, 23.01], [2.68, 6.36, 23.55], [6.26, 3.9, 0.0], [8.04, 2.36, 1.13], [9.83, 0.77, 1.67], [9.83, 0.77, 23.01], [8.04, 2.36, 23.55], [4.47, 7.9, 0.0], [6.26, 6.36, 1.13], [8.04, 4.77, 1.67], [8.04, 4.77, 23.01], [6.26, 6.36, 23.55], [8.04, 7.9, 0.0], [9.83, 6.36, 1.13], [11.62, 4.77, 1.67], [11.62, 4.77, 23.01], [9.83, 6.36, 23.55], [-0.9, 3.19, 2.56], [0.9, 1.55, 3.41], [0.88, 3.96, 4.15], [-0.91, 2.35, 4.96], [0.89, 0.74, 5.78], [0.88, 3.14, 6.52], [2.71, 1.51, 7.38], [0.85, -0.06, 8.15], [0.87, 2.36, 8.82], [2.55, 0.79, 9.79], [-0.91, 3.96, 10.99], [2.56, 0.16, 12.29], [0.95, 1.65, 13.52], [-0.85, 3.32, 13.77], [2.75, 0.81, 14.88], [0.89, 2.48, 15.75], [0.91, 0.06, 16.48], [2.7, 1.64, 17.28], [0.89, 3.24, 18.12], [0.9, 0.82, 18.88], [-0.89, 2.42, 19.71], [0.9, 4.01, 20.52], [0.9, 1.59, 21.27], [-0.89, 3.22, 22.12], [2.68, 3.2, 2.57], [4.47, 1.55, 3.41], [4.47, 3.97, 4.16], [2.69, 2.35, 4.97], [4.49, 0.73, 5.82], [4.48, 3.14, 6.56], [6.25, 1.52, 7.4], [4.52, -0.08, 8.36], [4.5, 2.33, 8.96], [6.42, 0.7, 9.87], [2.8, 3.1, 10.73], [4.47, 1.27, 11.12], [6.37, 0.35, 12.37], [4.46, 1.74, 13.37], [2.7, 3.28, 14.09], [6.24, 0.87, 14.87], [4.48, 2.48, 15.72], [4.51, 0.04, 16.46], [6.26, 1.66, 17.29], [4.47, 3.26, 18.1], [4.48, 0.83, 18.88], [2.69, 2.43, 19.7], [4.47, 4.02, 20.51], [4.47, 1.59, 21.27], [2.68, 3.22, 22.12], [0.89, 7.19, 2.57], [2.68, 5.55, 3.41], [2.67, 7.96, 4.16], [0.87, 6.34, 4.99], [2.67, 4.74, 5.78], [2.65, 7.13, 6.56], [4.47, 5.54, 7.36], [2.71, 3.9, 8.16], [2.66, 6.31, 8.92], [4.49, 4.72, 9.75], [0.8, 7.02, 10.95], [2.78, 5.59, 11.21], [4.47, 4.13, 12.38], [2.7, 5.72, 13.48], [0.87, 7.28, 13.96], [4.47, 4.86, 14.92], [2.66, 6.48, 15.74], [2.67, 4.07, 16.49], [4.48, 5.65, 17.3], [2.67, 7.24, 18.11], [2.68, 4.84, 18.88], [0.89, 6.42, 19.69], [2.68, 8.01, 20.52], [2.68, 5.59, 21.27], [0.89, 7.21, 22.12], [6.25, 3.2, 2.56], [8.03, 1.55, 3.41], [8.04, 3.96, 4.16], [6.25, 2.36, 4.98], [8.01, 0.73, 5.79], [8.03, 3.16, 6.56], [9.78, 1.53, 7.35], [7.99, -0.14, 8.19], [8.02, 2.36, 8.92], [9.72, 0.63, 9.71], [6.19, 3.08, 10.77], [8.41, 1.92, 11.22], [9.84, 0.08, 12.37], [8.05, 1.74, 13.47], [6.24, 3.3, 14.04], [9.82, 0.86, 14.9], [8.06, 2.5, 15.72], [8.02, 0.06, 16.45], [9.83, 1.64, 17.3], [8.06, 3.24, 18.11], [8.04, 0.83, 18.88], [6.26, 2.43, 19.7], [8.05, 4.01, 20.52], [8.04, 1.59, 21.27], [6.26, 3.22, 22.12], [4.47, 7.19, 2.57], [6.26, 5.55, 3.4], [6.27, 7.96, 4.17], [4.47, 6.36, 4.98], [6.26, 4.76, 5.78], [6.28, 7.14, 6.59], [8.05, 5.54, 7.43], [6.24, 3.94, 8.18], [6.22, 6.41, 8.95], [7.91, 4.73, 9.79], [4.41, 7.27, 10.65], [6.16, 5.65, 11.2], [7.86, 4.2, 12.36], [6.24, 5.74, 13.47], [4.47, 7.28, 14.07], [8.13, 4.86, 14.78], [6.3, 6.47, 15.73], [6.29, 4.07, 16.48], [8.08, 5.64, 17.26], [6.28, 7.24, 18.1], [6.27, 4.83, 18.88], [4.47, 6.43, 19.7], [6.27, 8.01, 20.51], [6.26, 5.59, 21.27], [4.47, 7.22, 22.12], [8.05, 7.19, 2.57], [9.82, 5.54, 3.41], [9.82, 7.95, 4.18], [8.05, 6.35, 4.99], [9.82, 4.73, 5.8], [9.81, 7.11, 6.63], [11.59, 5.49, 7.41], [9.81, 3.94, 8.25], [9.85, 6.25, 9.18], [11.74, 4.65, 9.81], [8.37, 6.79, 11.18], [11.84, 4.13, 12.37], [9.91, 5.74, 12.95], [8.11, 7.28, 13.84], [11.56, 4.86, 14.82], [9.83, 6.45, 15.58], [9.84, 4.04, 16.45], [11.6, 5.64, 17.26], [9.84, 7.23, 18.07], [9.84, 4.82, 18.88], [8.06, 6.42, 19.69], [9.84, 8.01, 20.5], [9.84, 5.59, 21.27], [8.05, 7.22, 22.12], [0.56, 1.89, 11.2]]}, "notes_on_the_results": {"doubts": ["For Re as an interstitial, or on a site beside an interstitial Cu atom, at the boundary: at its highest point along [1-20] the two sides have sheared by 0.4 Å, which one defect couldn't do to a wide boundary, so that barrier may depend on the cell's width.", "For Re as an interstitial, or on a site beside an interstitial Cu atom, at the boundary: its highest hop along [1-20] moves 4 atoms at once, by 7.5 Å in all, in a cell only 8.8 Å wide, so its barrier may depend on that width."]}, "run_times": ["search for forms and paths on the learned potential PET-MAD, 21 runs (107 to 181 atoms): 1 to 2,731 s each on 8 vCPUs (AMD EPYC, AMD EPYC 9755, Intel Xeon).", "search for forms and paths on the learned potential PET-MAD, 2 runs (179 to 181 atoms): 4,027 to 4,487 s each on 16 vCPUs (AMD EPYC 9755).", "force constants on the learned potential PET-MAD, from which DFT's optimiser starts, 34 runs (179 to 181 atoms): 64 to 384 s each on 8 vCPUs (AMD EPYC 9755).", "r²SCAN relaxations of forms, paths and saddles in the DFT code, 39 runs (179 to 181 atoms): 17 to 169 s each on one H100.", "r²SCAN single point, with a search for lower electronic states, in the DFT code, 30 runs (107 to 181 atoms): 30 to 151 s each on one H100.", "PBEsol stresses of the perfect crystal, for its lattice, in the DFT code (1 atoms): 4 s on 16 vCPUs (AMD EPYC).", "PBEsol single point, with a search for lower electronic states, in the DFT code, 14 runs (107 to 181 atoms): 21 to 52 s each on one H100.", "RPBE stresses of the perfect crystal, for its lattice, in the DFT code (1 atoms): 5 s on 16 vCPUs (AMD EPYC).", "RPBE single point, with a search for lower electronic states, in the DFT code, 14 runs (107 to 181 atoms): 23 to 49 s each on one H100.", "r²SCAN single point, with a search for lower electronic states, in the DFT code, 2 runs (108 to 180 atoms): 371 to 819 s each on 16 vCPUs (AMD EPYC).", "PBEsol single point, with a search for lower electronic states, in the DFT code (180 atoms): 609 s on 16 vCPUs (AMD EPYC).", "RPBE single point, with a search for lower electronic states, in the DFT code (180 atoms): 500 s on 16 vCPUs (AMD EPYC).", "r²SCAN relaxations of forms, paths and saddles in the DFT code, 7 runs (107 to 108 atoms): 608 to 1,395 s each on 8 vCPUs (AMD EPYC 9755).", "PBEsol single point, with a search for lower electronic states, in the DFT code (108 atoms): 311 s on 8 vCPUs (AMD EPYC).", "RPBE single point, with a search for lower electronic states, in the DFT code (108 atoms): 339 s on 8 vCPUs (AMD EPYC)."]}